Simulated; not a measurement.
{"formula": "Mn2RuZnN", "space_group": "P4/mmm", "property": "electric field gradients and quadrupole couplings", "method": {"name": "r²SCAN", "program": "dft", "known_error": "In our tests on 74 crystals, none a known magnet or with a U, 83 quadrupole couplings lay typically 10% from the measured ones, but small ones can be far off, and in four salts with nearly degenerate d orbitals Fe's Mössbauer splittings were mostly 1.6 to 3 times too large."}, "notes": ["The gradients are for atoms at rest. Vzz is the tensor's principal value of largest size. A coupling is the size of eQVzz/h, for the isotope's tabulated quadrupole moment Q (Stone, IAEA, INDC(NDS)-0833, 2021).", "The gradients are those of the magnetic state, whose order, uneven filling of the orbitals or slight distortion can give a site a gradient or an asymmetry that the structure's symmetry forbids. Where it makes a site's atoms differ, the largest is given. An NQR line leaves out the hyperfine field of that order, which would split it.", "The remaining notes are on the crystal's structure and ground state.", "r²SCAN can give a metal moments that are too large, or that the real one lacks, and can choose the wrong order.", "r²SCAN's large moments on Mn made several metals' volumes over 5% too large in our tests."], "caution": "Some of these results are doubtful; see the notes after them.", "structure": {"cell": {"a": 3.892, "c": 4.046}, "sites": [["Mn", "2e", 0, 0.5, 0.5], ["Ru", "1a", 0, 0, 0], ["Zn", "1c", 0.5, 0.5, 0], ["N", "1b", 0, 0, 0.5]], "relaxed_in": "r²SCAN", "starting_structure": "a calculated one from the Alexandria database"}, "values": {"sites": {"Mn": {"Vzz_1e21_V_per_m2": -8.27, "asymmetry": 0.56, "Vzz_axis": "at right angles to c (towards a neighbouring N)", "isotope": "55Mn", "quadrupole_coupling_size_MHz": 66.0, "highest_NQR_line_MHz": 18.8}, "Ru": {"Vzz_1e21_V_per_m2": -3.92, "asymmetry": 0.0, "isotope": "101Ru", "quadrupole_coupling_size_MHz": 43.6, "highest_NQR_line_MHz": 13.1}, "Zn": {"Vzz_1e21_V_per_m2": 2.03, "asymmetry": 0.0, "isotope": "67Zn", "quadrupole_coupling_size_MHz": 6.0, "highest_NQR_line_MHz": 1.8}, "N": {"Vzz_1e21_V_per_m2": 0.44, "asymmetry": 0.0, "isotope": "14N", "quadrupole_coupling_size_MHz": 0.218, "highest_NQR_line_MHz": 0.164}}}, "ground_state": {"method": "r²SCAN", "program": "dft", "energy_above_hull_meV_per_atom": 78, "magnetic_order": "antiferromagnetic"}, "notes_on_the_results": {"notes": ["By Löwdin's projections, Mn's d orbitals hold 5.65 electrons, and dxy + dx²−y² − (dxz + dyz)/2 − dz² is +0.01, with z along the axis of Vzz. These counts move charge from anions to cations, so they compare only between sites with like neighbours, and to about 0.03 electron. A positive imbalance makes Vzz more positive, but uneven p orbitals, which aren't counted, often outweigh it.", "At Ru, Zn and N, a coarser mesh of k-points may change the gradient by up to a quarter, or by 0.04 × 10²¹ V/m² where it is small."]}, "run_times": {"this_property": ["r²SCAN single point with electric field gradients, 2 runs (10 atoms, spin-polarised): 17 s (1,536 k-points) and 33 s (3,150 k-points) on 16 vCPUs (AMD EPYC).", "r²SCAN single point (10 atoms, 726 k-points, spin-polarised): 64 s on 4 vCPUs (Intel Xeon).", "Together these used 18 vCPU-minutes."]}}